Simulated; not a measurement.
{"formula": "Ag5Au5Al2", "space_group": "C2/m", "property": "plasma frequency and Fermi velocity", "method": {"name": "r²SCAN", "program": "The DFT code and BoltzTraP2 26.3.1", "known_error": "In our tests on 28 metals, its plasma frequencies missed the measured ones by 13% in the median and were mostly too high, most of all in the magnets Fe and FeSn, at 1.7 and 2.6 times the measured."}, "notes": ["BoltzTraP2 interpolated the bands from 5741 irreducible k-points. The sums over the Fermi surface are at 300 K, without spin–orbit coupling. The plasma frequency is Drude's, unscreened. All electrons are taken to have one mean free path λ, which isn't calculated. Correlations that make electrons heavier are left out."], "values": {"plasma_frequency_eV": 6.7, "rms_fermi_velocity_1e5_m_per_s": 10.6, "resistivity_times_mean_free_path_1e-16_ohm_m2": 12.0, "lowest_plasma_frequency_eV": 6.35, "highest_plasma_frequency_eV": 6.92, "resistivity_times_mean_free_path_along_best_axis_1e-16_ohm_m2": 11.3, "resistivity_times_mean_free_path_along_worst_axis_1e-16_ohm_m2": 13.4}, "structure": {"cell": {"a": 13.337, "b": 4.476, "c": 8.174, "beta": 122.76}, "sites": [["Ag", "2a", 0, 0, 0], ["Ag", "4i", 0.0891, 0, 0.7561], ["Ag", "4i", 0.1761, 0, 0.5003], ["Au", "2d", 0, 0.5, 0.5], ["Au", "4i", 0.2543, 0, 0.2084], ["Au", "4i", 0.4293, 0, 0.759], ["Al", "4i", 0.3404, 0, 0.981]], "relaxed_in": "r²SCAN", "starting_structure": "a calculated one from the Alexandria database"}, "ground_state": {"method": "r²SCAN", "program": "dft", "energy_above_hull_meV_per_atom": 36, "magnetic_order": "none"}, "notes_on_the_results": {"notes": ["The plasma frequency is 6.92 eV along b, 6.82 normal to the bc plane and 6.35 along c, with a root mean square of 6.70. On their own k-mesh, these sums have 0.26 states per eV and atom at the Fermi level.", "The resistivity times λ is 11.3 × 10⁻¹⁶ Ω m² along b, 11.5 at 4° from the normal to the bc plane and 13.4 at 4° from c, with a harmonic mean of 12.0."]}, "run_times": {"this_property": ["r²SCAN single point with band energies, 18 runs (12 atoms, 225 k-points): from 16 s (bands at 112 k-points) to 35 s (bands at 717 k-points) on 16 vCPUs (AMD EPYC), summing to 7.6 min.", "BoltzTraP2, band interpolation and Boltzmann transport, 4 runs (12 atoms, 6 bands): from 9 s (112 irreducible k-points) to 27 s (2,100 irreducible k-points) on 4 vCPUs (AMD EPYC), summing to 61 s.", "BoltzTraP2, band interpolation and Boltzmann transport (12 atoms, 6 bands, 5,741 irreducible k-points): 1.9 min on 32 vCPUs (AMD EPYC).", "Together these used 3.1 vCPU-hours."]}}